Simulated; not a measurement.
{"formula": "Na4Cr3VSe8", "space_group": "R-3m", "property": "effective masses", "method": {"name": "r²SCAN without spin–orbit coupling or phonons, as the bare bands' conductivity masses, averaged over each edge's carriers at 300 K", "program": "The DFT code and BoltzTraP2 26.3.1", "known_error": "We have no test on magnets or on bands as narrow as its holes', whose masses depend strongly on the functional, and whose real carriers often hop as small polarons."}, "notes": ["A carrier's mass is the harmonic mean over directions.", "The distance to the next band is the least at one k-point, among the states within 0.1 eV of the edge.", "The masses are averaged over magnetic domains.", "A density-of-states mass is that of one band with both spins which would hold as many carriers.", "The moments are held in their order, which a real crystal may have lost at 300 K. Another order, even of nearly the same energy, can halve or double a heavy mass.", "The calculated cell is nearly 4 copies of a smaller one. That folds the bands, so the next band can be the same one, brought from another wavevector.", "The remaining notes are on the crystal's structure and ground state.", "r²SCAN can choose the wrong magnetic order, or give one to a crystal that really has none."], "caution": "Some of these results are doubtful; see the notes after them.", "values": {"electron_mass_mₑ": 1.2, "electron_masses_by_direction_mₑ": {"in the ab plane": 0.8, "along c": 27}, "electron_density_of_states_mass_mₑ": 1.2, "effective_density_of_conduction_states_at_300_K_per_cm3": 3.1e+19, "distance_to_the_next_conduction_band_of_its_spin_eV": 1.17, "distance_to_the_conduction_bottom_of_the_other_spin_eV": 1.1, "hole_mass_mₑ": 3.3, "hole_masses_by_direction_mₑ": {"in the ab plane": 3.0, "along c": 4.1}, "hole_density_of_states_mass_mₑ": 3.1, "effective_density_of_valence_states_at_300_K_per_cm3": 1.4e+20, "distance_to_the_next_valence_band_of_its_spin_eV": 0.01, "distance_to_the_valence_top_of_the_other_spin_eV": 0.18}, "structure": {"cell": {"a": 7.527, "c": 20.358}, "sites": [["Na", "3a", 0, 0, 0], ["Na", "9e", 0.5, 0, 0], ["Cr", "9d", 0.5, 0, 0.5], ["V", "3b", 0, 0, 0.5], ["Se", "6c", 0, 0, 0.234], ["Se", "18h", 0.1656, 0.8344, 0.0985]], "relaxed_in": "r²SCAN", "starting_structure": "a calculated one from the Alexandria database"}, "ground_state": {"method": "r²SCAN", "program": "dft", "energy_above_hull_meV_per_atom": 2, "magnetic_order": "ferromagnetic", "kind_of_order_is_decided_in_this_method": false}, "notes_on_the_results": {"notes": ["The gap of these bands, 0.31 eV, is well under HSE06's, 1.19, but HSE06 can overstate the gaps of such compounds, so either may be the nearer.", "The real crystal may be a metal, without these band edges.", "The remaining notes are on the crystal's structure and ground state.", "Without a U, the gap in r²SCAN of a compound with moments on an open d shell can be several times too narrow."]}, "run_times": {"this_property": ["r²SCAN single point with band energies, 6 runs (16 atoms, 5×5×5 k-mesh, spin-polarised): from 2.2 min (bands at 262 k-points) to 4.7 min (bands at 320 k-points) on 16 vCPUs (Intel Xeon), summing to 19 min.", "BoltzTraP2, band interpolation and Boltzmann transport (16 atoms, 7 bands, 820 irreducible k-points): 27 s on 4 vCPUs (AMD EPYC).", "Together these used 5.1 vCPU-hours."]}}